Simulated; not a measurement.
{"formula": "La2Cu3AlGe4", "space_group": "P-4m2", "property": "plasma frequency and Fermi velocity", "method": {"name": "r²SCAN", "program": "The DFT code and BoltzTraP2 26.3.1", "known_error": "In our tests on 28 metals, its plasma frequencies missed the measured ones by 13% in the median and were mostly too high, most of all in the magnets Fe and FeSn, at 1.7 and 2.6 times the measured."}, "notes": ["BoltzTraP2 interpolated the bands from 12870 irreducible k-points. The sums over the Fermi surface are at 300 K, without spin–orbit coupling. The plasma frequency is Drude's, unscreened. All electrons are taken to have one mean free path λ, which isn't calculated. Correlations that make electrons heavier are left out."], "values": {"plasma_frequency_eV": 2.99, "rms_fermi_velocity_1e5_m_per_s": 6.14, "resistivity_times_mean_free_path_1e-16_ohm_m2": 40.3, "lowest_plasma_frequency_eV": 1.46, "highest_plasma_frequency_eV": 3.51, "resistivity_times_mean_free_path_along_best_axis_1e-16_ohm_m2": 30.9, "resistivity_times_mean_free_path_along_worst_axis_1e-16_ohm_m2": 104}, "structure": {"cell": {"a": 4.23, "c": 10.388}, "sites": [["La", "2g", 0, 0.5, 0.2574], ["Cu", "1a", 0, 0, 0], ["Cu", "2g", 0, 0.5, 0.6253], ["Al", "1b", 0.5, 0.5, 0], ["Ge", "1c", 0.5, 0.5, 0.5], ["Ge", "1d", 0, 0, 0.5], ["Ge", "2g", 0, 0.5, 0.8589]], "relaxed_in": "r²SCAN", "starting_structure": "a calculated one from the Alexandria database"}, "ground_state": {"method": "r²SCAN", "program": "dft", "energy_above_hull_meV_per_atom": 12, "magnetic_order": "none"}, "notes_on_the_results": {"notes": ["The plasma frequency is 3.51 eV in the ab plane and 1.46 along c, with a root mean square of 2.99. On their own k-mesh, these sums have 0.17 states per eV and atom at the Fermi level.", "The resistivity times λ is 30.9 × 10⁻¹⁶ Ω m² in the ab plane and 104 along c, with a harmonic mean of 40.3."]}, "run_times": {"this_property": ["r²SCAN single point with band energies (10 atoms, 256 k-points, bands at 50 k-points): 25 s on 4 vCPUs (AMD EPYC).", "r²SCAN single point with band energies, 24 runs (10 atoms, 256 k-points): from 13 s (bands at 126 k-points) to 62 s (bands at 1,430 k-points) on 16 vCPUs (AMD EPYC), summing to 17 min.", "BoltzTraP2, band interpolation and Boltzmann transport, 5 runs (10 atoms, 5 bands): from 3 s (50 irreducible k-points) to 26 s (1,768 irreducible k-points) on 4 vCPUs (AMD EPYC), summing to 45 s.", "BoltzTraP2, band interpolation and Boltzmann transport, 2 runs (10 atoms, 5 bands): 1.7 min (4,752 irreducible k-points) and 16 min (12,870 irreducible k-points) on 32 vCPUs.", "Together these used 14 vCPU-hours."]}}